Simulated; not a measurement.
{"formula": "SrCdTc2O8", "space_group": "I-4", "property": "orbital make-up of the electronic states", "method": {"name": "r²SCAN, with Löwdin's projections of the states", "program": "our DFT code", "known_error": "In our tests on 61 crystals, our DFT code and VASP agreed within 0.05 eV on a centre and 1 point on a share nine times in ten, but another choice of orbitals often changes a share by 10 to 60% of itself, and typically moves a centre by 0.1 eV, or by 0.3 for an early metal's d and 0.7 for a metal's p."}, "notes": ["Our DFT code projects the states on free atoms' orbitals, made orthogonal by Löwdin's method, and our own script averages over energy, so counts and shares are approximate.", "A shell's centre is the mean energy of the middle 80% of its filled states, over all its element's atoms, and its marks are the means around their 10% and 90% points. Its count includes its share of the bonds, so a formally empty shell has one too.", "What a shell has below the lowest energy that is counted, as in the 2s bands of N, O and F, is left out, so its count can be short.", "In our tests against measurement (in arXiv:1505.05245 and arXiv:2007.11150), r²SCAN put the d states of Zn and Cd 1.6 to 3.2 eV too high.", "Energies are from the valence-band top, and states are counted down to −12 eV, or −17 for Cd 4d. A shell may have gaps between its marks, so its centre is a mean and needn't be a level. Weight in a distant band can pull a mark far out, and the centre too.", "The shares of the highest filled and the lowest empty state are means over any states that are degenerate with them. Those within 0.3 eV can differ, since a flatter band nearby can outweigh that state.", "The rest of the states lies in shells that aren't named, such as most elements' outer s, or in no orbital, as between the atoms. Most metals' empty p shells aren't projected on, so their neighbours' counts and shares take in part of that weight.", "The empty d shell of Sr is projected on for the shares, and not for the counts.", "The d shell of Sr is wide enough to take in part of the neighbours' states, so its weight in the filled states can be too high.", "The remaining notes are on the crystal's structure and ground state.", "r²SCAN can choose the wrong magnetic order, or give one to a crystal that really has none."], "caution": "The crystal's structure or ground state is in some doubt; see the notes after the results.", "values": {"filled_shells": {"Cd 4d": {"electrons_per_atom": 9.9, "centre_eV": -8.74, "lower_mark_eV": -8.9, "upper_mark_eV": -7.3}, "Tc 4d": {"electrons_per_atom": 4.4, "centre_eV": -6.38, "lower_mark_eV": -7.6, "upper_mark_eV": -2.0}, "O 2p": {"electrons_per_atom": 4.8, "centre_eV": -4.76, "lower_mark_eV": -7.2, "upper_mark_eV": -3.1}}, "shares_within_0.3_eV_of_the_valence_band_top_percent": {"Tc 4d": 49, "O 2p": 44, "Sr 4d": 1, "the rest": 5}, "shares_within_0.3_eV_of_the_conduction_band_bottom_percent": {"Tc 4d": 52, "O 2p": 38, "Sr 4d": 3, "the rest": 8}, "shares_of_the_highest_filled_state_percent": {"Tc 4d": 49, "O 2p": 47, "the rest": 4}, "shares_of_the_lowest_empty_state_percent": {"Tc 4d": 51, "O 2p": 22, "Sr 4d": 1, "the rest": 26}}, "structure": {"cell": {"a": 5.274, "c": 11.66}, "sites": [["Sr", "2a", 0, 0, 0], ["Cd", "2c", 0, 0.5, 0.25], ["Tc", "2b", 0, 0, 0.5], ["Tc", "2d", 0, 0.5, 0.75], ["O", "8g", 0.1385, 0.25, 0.4202], ["O", "8g", 0.1609, 0.7403, 0.8269]], "relaxed_in": "r²SCAN", "starting_structure": "a calculated one from the Alexandria database"}, "ground_state": {"method": "r²SCAN", "program": "our DFT code", "energy_above_hull_meV_per_atom": 39, "magnetic_order": "ferrimagnetic"}, "notes_on_the_results": {"notes": ["The remaining notes are on the crystal's structure and ground state.", "Its opposed Tc moments are equal, as in an antiferromagnet, and it counts as ferrimagnetic only because no symmetry relates their sites.", "Without a U, the gap in r²SCAN of a compound with moments on an open d shell can be several times too narrow."]}, "run_times": {"this_property": ["Our DFT code, r²SCAN single point with density of states, 2 runs (12 atoms, 6×6×6 k-mesh, 12×12×12 k-mesh for the density of states, spin-polarised): 34 to 75 s each on 16 vCPUs.", "Of these, the runs added for the analysis of the shells (methods run: r²SCAN) used 9.1 vCPU-minutes.", "Of these, the runs added for the analysis of the band edges (methods run: r²SCAN) used 20 vCPU-minutes.", "A calculation may also rest on runs that weren't added for it."]}}